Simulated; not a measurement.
{"formula": "In2GaF8", "space_group": "C2/m", "property": "plasma frequency and Fermi velocity", "method": {"name": "r²SCAN", "program": "The DFT code and BoltzTraP2 26.3.1", "known_error": "In our tests on 28 metals, its plasma frequencies missed the measured ones by 13% in the median and were mostly too high, most of all in the magnets Fe and FeSn, at 1.7 and 2.6 times the measured."}, "notes": ["BoltzTraP2 interpolated the bands from 485 irreducible k-points. The sums over the Fermi surface are at 300 K, without spin–orbit coupling. The plasma frequency is Drude's, unscreened. All electrons are taken to have one mean free path λ, which isn't calculated. Correlations that make electrons heavier are left out."], "caution": "The crystal's structure or ground state is in some doubt; see the notes after the results.", "structure": {"cell": {"a": 9.177, "b": 6.98, "c": 4.508, "beta": 108.31}, "sites": [["In", "4i", 0.3348, 0, 0.6362], ["Ga", "2a", 0, 0, 0], ["F", "4i", 0.1273, 0, 0.7552], ["F", "4i", 0.4124, 0, 0.2021], ["F", "8j", 0.1371, 0.1885, 0.2594]], "relaxed_in": "r²SCAN", "starting_structure": "a calculated one from the Alexandria database"}, "values": {"plasma_frequency_eV": 2.64, "rms_fermi_velocity_1e5_m_per_s": 6.01, "resistivity_times_mean_free_path_1e-16_ohm_m2": 43.6, "lowest_plasma_frequency_eV": 2.05, "highest_plasma_frequency_eV": 3.38, "resistivity_times_mean_free_path_along_best_axis_1e-16_ohm_m2": 27.9, "resistivity_times_mean_free_path_along_worst_axis_1e-16_ohm_m2": 70.6}, "ground_state": {"method": "r²SCAN", "program": "dft", "energy_above_hull_meV_per_atom": 96, "magnetic_order": "none"}, "notes_on_the_results": {"notes": ["The plasma frequency is 3.38 eV at 5° from c, 2.29 at 5° from the normal to the bc plane and 2.05 along b, with a root mean square of 2.64. On their own k-mesh, these sums have 0.092 states per eV and atom at the Fermi level.", "The resistivity times λ is 27.9 × 10⁻¹⁶ Ω m² at 3° from c, 53.3 at 3° from the normal to the bc plane and 70.6 along b, with a harmonic mean of 43.6.", "The remaining notes are on the crystal's structure and ground state.", "The ground state's Fermi level lies about 2.1 eV above a gap of about 3.5 eV, with 1 electron between them for every 11 atoms.", "In our runs, under 1% of the halogen-rich crystals that began from a measured structure were metals without moments. So the real crystal may distort, split its valences or take moments, and have a gap, though HSE06 seldom opened one in such a metal's own structure."]}, "run_times": {"this_property": ["r²SCAN single point with band energies, 3 runs (11 atoms, 324 k-points): from 11 s (bands at 165 k-points) to 16 s (bands at 320 k-points) on 16 vCPUs (Intel Xeon), summing to 41 s.", "BoltzTraP2, band interpolation and Boltzmann transport, 2 runs (11 atoms, 2 bands): 2 s (165 irreducible k-points) and 3 s (485 irreducible k-points) on 4 vCPUs (Intel Xeon).", "Together these used 11 vCPU-minutes."]}}